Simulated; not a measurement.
{"formula": "Ag5Sb", "space_group": "Amm2", "property": "plasma frequency and Fermi velocity", "method": {"name": "r²SCAN", "program": "The DFT code and BoltzTraP2 26.3.1", "known_error": "In our tests on 28 metals, its plasma frequencies missed the measured ones by 13% in the median and were mostly too high, most of all in the magnets Fe and FeSn, at 1.7 and 2.6 times the measured."}, "notes": ["BoltzTraP2 interpolated the bands from 307 irreducible k-points. The sums over the Fermi surface are at 300 K, without spin–orbit coupling. The plasma frequency is Drude's, unscreened. All electrons are taken to have one mean free path λ, which isn't calculated. Correlations that make electrons heavier are left out."], "caution": "The crystal's structure or ground state is in some doubt; see the notes after the results.", "values": {"plasma_frequency_eV": 6.21, "rms_fermi_velocity_1e5_m_per_s": 9.83, "resistivity_times_mean_free_path_1e-16_ohm_m2": 13.5, "lowest_plasma_frequency_eV": 5.9, "highest_plasma_frequency_eV": 6.66, "resistivity_times_mean_free_path_along_best_axis_1e-16_ohm_m2": 11.8, "resistivity_times_mean_free_path_along_worst_axis_1e-16_ohm_m2": 14.9}, "structure": {"cell": {"a": 4.732, "b": 3.014, "c": 15.992}, "sites": [["Ag", "2a", 0, 0, 0], ["Ag", "2a", 0, 0, 0.3126], ["Ag", "2a", 0, 0, 0.6563], ["Ag", "2b", 0.5, 0, 0.2071], ["Ag", "2b", 0.5, 0, 0.5534], ["Sb", "2b", 0.5, 0, 0.8855]], "relaxed_in": "r²SCAN", "starting_structure": "a calculated one from the Alexandria database"}, "ground_state": {"method": "r²SCAN", "program": "dft", "energy_above_hull_meV_per_atom": 83, "magnetic_order": "none"}, "notes_on_the_results": {"notes": ["The plasma frequency is 6.66 eV along b, 6.04 along a and 5.90 along c, with a root mean square of 6.21. On their own k-mesh, these sums have 0.29 states per eV and atom at the Fermi level.", "The resistivity times λ is 11.8 × 10⁻¹⁶ Ω m² along b, 14.3 along a and 14.9 along c, with a harmonic mean of 13.5.", "The remaining notes are on the crystal's structure and ground state.", "Another structure of this formula, one from Alexandria in space group Cmmm, lies 45 meV per atom below the crystal."]}, "run_times": {"this_property": ["r²SCAN single point with band energies (6 atoms, 400 k-points, bands at 128 k-points): 40 s on 4 vCPUs (Intel Xeon).", "r²SCAN single point with band energies, 2 runs (6 atoms, 400 k-points): 13 s (bands at 307 k-points) and 24 s (bands at 320 k-points) on 16 vCPUs (Intel Xeon).", "BoltzTraP2, band interpolation and Boltzmann transport, 2 runs (6 atoms, 4 bands): 9 s (307 irreducible k-points) and 10 s (128 irreducible k-points) on 4 vCPUs (AMD EPYC).", "Together these used 14 vCPU-minutes."]}}